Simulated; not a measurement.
{"formula": "ZrTi3Nb3", "space_group": "P2_1/m", "property": "Bader charges", "method": {"name": "r²SCAN, with Bader's analysis of the density", "program": "our DFT code", "known_error": "In our tests on over 100 crystals, our DFT code's and VASP's mean charges of an element differed by 0.01 e in the median, and by about 0.3 e at most, in perchlorates, where our DFT code's match a calculation with all the electrons."}, "notes": ["Sites are numbered by element in the order of the structure's list, and are given only where an element's atoms differ by 0.05 e or more.", "A Bader charge is not an oxidation state: in a salt it's usually smaller, and in an alloy it also counts how the atoms share the space.", "Our own script averages the atoms' charges, and gives any maximum of the density on a bond between two like atoms of a non-metal or metalloid to those atoms.", "Electrons between the atoms, as in an electride, count as an atom's unless the density has a maximum there."], "caution": "The crystal's structure or ground state is in some doubt; see the notes after the results.", "structure": {"cell": {"a": 7.281, "b": 4.765, "c": 8.127, "beta": 114.04}, "sites": [["Zr", "2e", 0.1434, 0.25, 0.4767], ["Ti", "2e", 0.286, 0.25, 0.191], ["Ti", "2e", 0.4257, 0.25, 0.9], ["Ti", "2e", 0.8615, 0.25, 0.0394], ["Nb", "2e", 0.5739, 0.25, 0.597], ["Nb", "2e", 0.6882, 0.25, 0.2837], ["Nb", "2e", 0.9745, 0.25, 0.7609]], "relaxed_in": "r²SCAN", "starting_structure": "a calculated one from the Alexandria database"}, "values": {"mean_charges_e": {"Zr": 0.74, "Ti": 0.68, "Nb": -0.93}, "charges_of_unlike_sites_e": {"Ti1": 0.71, "Ti2": 0.69, "Ti3": 0.64, "Nb1": -0.54, "Nb2": -1.18, "Nb3": -1.06}, "mean_basin_volumes_Å3": {"Zr": 17.0, "Ti": 13.8, "Nb": 23.4}}, "ground_state": {"method": "r²SCAN", "program": "our DFT code", "energy_above_hull_meV_per_atom": 84, "magnetic_order": "antiferromagnetic"}, "notes_on_the_results": {"notes": ["The remaining notes are on the crystal's structure and ground state.", "DFT often gives a metal weak moments that the real one lacks, so this one's may not be real."]}, "run_times": {"this_property": ["Our DFT code, r²SCAN single point with Bader charges (14 atoms, 378 k-points, spin-polarised): 4.8 min on 16 vCPUs (AMD EPYC)."]}}